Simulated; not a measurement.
{"formula": "Sc2TeO6", "space_group": "P4_2/mnm", "property": "point defect", "of": {"defect": "interstitial H"}, "method": {"name": "r²SCAN supercell at one k-point, searched from several starting structures in PBEsol, corrected for its size, and set against HSE06's band edges", "program": "VASP 6.6.1, with our DFT code for the band edges and the permittivity, and pydefect 0.10.1 for the correction"}, "notes": ["Charges from +1 to −1 were calculated, in a supercell of 72 atoms whose images lie 9.5 Å apart. There, at one mean-value k-point, away from Γ, VASP relaxed twelve defect structures with PBEsol, and then, with r²SCAN, the best at each charge that the defect held. A relaxation stops, often at its first step in the second functional, once it is predicted to gain under 4 meV more in the first or 8 meV in the second, and that gain is counted. One that runs out of steps may have up to 50 meV left. The size correction (after Kumagai and Oba) uses a static permittivity of 14.7 to 15.6 by axis.", "Only its likeliest places were calculated, so a lower one may have been missed. Only the nearest neighbours are listed, so longer bonds may be left out. HSE06 often makes so wide a gap too narrow, by a few tenths of an eV or, in the widest, by over 2 eV, so levels may lie further from one edge or both than is given, and one just inside the true gap may be missed. The edges' error also passes into the formation energies of charged states, and of those with a shallow or localised carrier.", "The remaining notes are on the crystal's structure and ground state.", "The gap in r²SCAN is typically 20 to 30% too narrow, by our tests."], "values": {"host_band_gap_eV": 4.35, "stable_charges": [1, -1], "transition_levels": [{"charges": "+1/-1", "above_valence_band_eV": 3.04, "below_conduction_band_eV": 1.3}], "formation_energy_with_fermi_level_at_valence_band_top_eV": {"+1": -1.63, "0": 1.74, "-1": 4.46}, "formation_energy_with_fermi_level_in_mid_gap_eV": 0.54, "growth_for_these_energies": {"favours_the_defect": "most", "chemical_potentials_from_elements_at_0_K_eV": {"H": -0.89}, "in_equilibrium_with": ["solid Sc₆TeO₁₂ (structure by analogy)", "solid H₂O from the Materials Project", "solid Sc₂Te₅O₁₃ from the Materials Project"]}, "capture_of_a_carrier": {"charge_before": -1, "captures": "hole", "zero_phonon_line_eV": 2.72, "relaxation_energy_eV": 1.04, "mean_phonon_energy_meV": 73, "huang_rhys_factor": 14.3, "classical_barrier_to_nonradiative_capture_eV": 0.67, "emission_peak_if_radiative_eV": 1.67, "emission_width_at_300_K_eV": 0.69}}, "structure": {"cell": {"a": 4.739, "c": 9.46}, "sites": [["Sc", "4e", 0, 0, 0.3351], ["Te", "2a", 0, 0, 0], ["O", "4f", 0.2889, 0.2889, 0], ["O", "8j", 0.3117, 0.3117, 0.3463]], "relaxed_in": "r²SCAN", "starting_structure": "a calculated one from the Alexandria database"}, "ground_state": {"method": "r²SCAN", "program": "our DFT code", "energy_above_hull_meV_per_atom": 11, "magnetic_order": "none"}, "notes_on_the_results": {"notes": ["Aligned by the mean electrostatic potential, HSE06's valence-band top lies 0.79 eV below r²SCAN's, and its conduction-band bottom 0.48 eV above r²SCAN's, whose gap is 3.08 eV with the supercell's settings. These values leave out spin–orbit coupling, which hardly changes the ground state's gap. Unless it is said below, a deep level stays put while those edges move, so its depth changes by that edge's shift.", "The level (+1/−1) takes more than one electron at once (negative U), and there the charge 0 lies 0.33 eV higher.", "At a charge of +1, it has 1 O at 1.01 Å. At a charge of −1, it has 1 O at 0.98 Å.", "From H₂ gas at 1000 K and 1 bar, whatever else that would form, H⁺ costs −1.81 eV with the Fermi level at the valence-band top.", "At a charge of −1 the defect can capture a hole from the valence-band top, which frees 2.72 eV. The atoms then move, by 1.9 amu^½ Å in mass-weighted distance, and give 1.04 eV to phonons, so the emission peaks at 1.67 eV. Of that relaxation, 0.31 eV is the correction for the cell's size, mostly for the ions' polarisation beyond it. The motion and its forces are only those within the cell. By the forces that set off that motion, the phonons' mean energy is 73 meV, and so the Huang–Rhys factor is 14. That makes the band 0.65 eV wide at half its height in the cold, and 0.69 eV at 300 K. The two states' parabolas cross 0.67 eV up, which is the classical barrier to capture without light. Any error in HSE06's gap passes into these energies. This capture is at the level (0/−1), 2.72 eV above the valence-band top and 1.63 eV below the conduction-band bottom. That isn't among the levels above, since the state at a charge of 0 misses being stable by 0.33 eV where it comes nearest. In that state, with one unpaired electron and 62% of the atoms' spin on one Te and three O, it has 1 O at 0.99 Å. Stiff modes rule the phonons' mean energy, so the Huang–Rhys factor is a lower bound. The hole is taken from its band's edge, though by this method it first traps itself in this crystal, by 0.31 eV, which would lower the zero-phonon line by as much. In our tests in GaN, this method's emission peaks were 0.15 to 0.9 eV too low.", "H is bonded at −1 as it is at +1, so it isn't a hydride there, and the two electrons are on the host.", "H₂ and O₂ are taken as no richer than at 1000 K and 1 bar, and all else is at 0 K. Steam and hydrogen's other gaseous compounds are counted only as solids at 0 K, so in a crystal that hydrogen reduces easily the true formation energy is higher. With the Fermi level less than 1.63 eV above the valence-band top its energy is below zero, so it would form until it had pushed the Fermi level back.", "The remaining notes are on the crystal's structure and ground state.", "The crystal lies 11 meV per atom above another structure of this formula, one from the Materials Project in space group P321."], "on_the_method": {"known_error": "This sort of defect wasn't checked systematically, but donors' levels deeper than 0.1 eV were 0.4 eV from measured ones on average, and anion vacancies' 0.6 eV; formation energies were 0.5 eV off for Schottky and Frenkel pairs, nearly all in halides, and a like calculation of neutral oxygen vacancies was 0.8 eV off."}}, "run_times": {"this_property": ["Our DFT code, r²SCAN single point (18 atoms, 75 k-points): 12 s on 4 vCPUs (Intel Xeon).", "Our DFT code, HSE06 single point with band energies (18 atoms, 32 k-points, bands at 1 k-point): 21 s on 16 vCPUs (AMD EPYC).", "Our DFT code, r²SCAN single point with band energies (18 atoms, 108 k-points, bands at 4 k-points): 21 s on 4 vCPUs (Intel Xeon).", "Our DFT code, r²SCAN DFPT Γ-point phonons, permittivity and Born charges with their ground state (18 atoms, 75 k-points, further k-points of its own for the field's response): 21 s on 16 vCPUs (AMD EPYC).", "pydefect, finite-size charge corrections, 13 runs: 1 to 3 s each on 4 vCPUs (AMD EPYC), summing to 26 s.", "Its runs, timed or not, include those on the perfect crystal, and any on an element, but not those behind its hull of competing phases."]}}